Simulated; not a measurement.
{"material": "amorphous SiO₂/largely crystalline HfO₂ with an oxide layer of 75% Pa and 25% Eu", "family": "dipole layers between amorphous silica and largely crystalline hafnia", "design": {"dopant": "Pa", "codopant": "Eu", "share": 25}, "added_cations_1e14_per_cm2": {"Eu": 1.81, "Pa": 5.44}, "method": "Learned potentials made this structure. NEP89 quenched the two films, and PET-MAD relaxed them, and then, with every mass set to 25 u, melted the middle of the stack at 5000 K, held it at 3200 K for 4.5 ps, cooled it to 1400 K in 9 ps and then to 100 K, and relaxed it. r²SCAN in VASP at 420 eV (PAW, Γ point, dipole correction) then relaxed it for up to 12 steps, towards 0.12 eV/Å. Atoms tagged 0 stayed where the potentials put them, and those tagged 2 moved as one body. A threshold shift is the vacuum step of a blank, which is the same stack with a layer of HfO₂, less this stack's. The learned potential is poor for open 4f shells, so it melted Y in place of Eu, and only the DFT relaxation tells the two apart. There Eu is trivalent, with its 4f electrons held in the core, so their levels are left out of the gap. Our DFT code has no PAW file of Eu, Gd or Yb with 4f in the core, so VASP calculated these cells. The undoped ones are our DFT code's.", "check_against_measurements": "This method missed its check: for six elements, differences between mean shifts were 0.32 V off, where 0.25 was allowed and predicting no change gives 0.44. That supports a large change's direction, and not its size. The other quantities are unchecked. No measured shift was compared for Eu. No measured shift was compared for Pa.", "limits": "There is no silicon channel, gate metal or fixed charge, and the layer was put at the interface by hand. The potentials have no explicit long-range electrostatics. PET-MAD's energies favour large dipoles more than r²SCAN's do, so it probably exaggerates differences between layers. The slab's free faces can set its gap. The melt's height is fixed by an assumed volume for each oxide, which the added thickness mostly repeats.", "note": "This is one small glass. Its step scatters from glass to glass by 0.6 to 1.2 V, depending on the layer, so only the mean of many is a prediction. A state's shares are of its weight inside VASP's PAW spheres, and another division would give other shares.", "zero_of_the_shifts": "The blank only adds HfO₂ to HfO₂, which should shift nothing, yet its vacuum step lies 0.26 ± 0.05 V from that of the stack with no layer, for an unknown cause. So the zero of these shifts is unsure by about that much, and those from the blank were mostly more negative than the measured ones.", "threshold_shift_of_all_cells_V": {"mean": -0.34, "standard_error": 0.055, "cells": 128, "mean_from_the_stack_with_no_layer": -0.075}, "r2SCAN": {"vacuum_step_hafnia_less_silica_eV": -1.724, "slab_gap_eV": 2.93, "highest_filled_state_shares": {"O": 0.77, "Si": 0.0, "Hf": 0.01, "Pa": 0.21, "Eu": 0.01}, "lowest_empty_state_shares": {"O": 0.04, "Si": 0.0, "Hf": 0.01, "Pa": 0.94, "Eu": 0.0}, "threshold_shift_V": 0.717, "largest_force_left_eV_per_angstrom": 0.389, "dopants": {"Eu": {"effective_coordination_number": 5.86, "oxygen_bond_angstrom": 2.334, "share_of_its_oxygens_on_Si": 0.15, "share_of_its_oxygens_on_Hf": 0.62}, "Pa": {"effective_coordination_number": 5.29, "oxygen_bond_angstrom": 2.165, "share_of_its_oxygens_on_Si": 0.24, "share_of_its_oxygens_on_Hf": 0.55}}, "Si_O_Si_bridges": 44, "oxygens_on_one_Si": 8, "O_O_bonds": 0}, "structure_from_the_learned_potentials": {"cell_angstrom": [10.5, 10.5, 30.0], "elements": "O Si O Si O O O O O O Si O Si O O O O Si O Si O O O Si O O Si O O O O Si Si Si O O Si O Si O O O O O O O Si Si Si O Si O Si Si O Si O O O O Si O Si Si O O O O O O Si O O Hf O O Hf Hf Hf Hf O Hf O O Hf O Hf Hf Hf Hf O Hf O O O Hf O O Hf Hf O O O O O O O O O O O Hf Hf O O O O O Hf O Hf Hf O Hf Hf O O O Hf O O O O O O O Hf O O O O O O O Pa O O O O O O Eu Pa O O O Pa Pa O Pa O O O Pa O O O O O Eu", "tags": "01110011101001001010010001100110000011100011000111010000011110111111101121121222211212222111122112211222212212121121222121121112222112111112121111111111111111111111111111", "positions_angstrom": [[3.092, 1.121, 7.826], [10.098, 9.123, 11.626], [5.545, 5.764, 9.542], [6.036, 8.383, 11.055], [2.183, 6.984, 6.035], [3.866, 6.94, 8.075], [1.383, 2.05, 9.936], [9.958, 8.388, 10.138], [2.854, 9.567, 12.21], [9.058, 6.115, 8.744], [3.485, 9.724, 10.745], [5.565, 9.463, 7.668], [1.804, 0.98, 8.792], [0.089, 5.965, 10.789], [3.583, 2.873, 6.012], [0.832, 9.074, 6.673], [9.311, 2.343, 10.562], [8.568, 6.41, 7.234], [2.3, 10.11, 9.639], [7.041, 9.083, 8.229], [3.903, 4.361, 8.309], [0.451, 7.921, 12.473], [1.005, 6.893, 8.346], [4.42, 4.039, 6.795], [9.868, 6.897, 6.344], [6.747, 6.937, 11.409], [5.297, 1.758, 10.995], [9.535, 0.22, 5.665], [8.294, 2.97, 8.295], [0.637, 2.578, 12.437], [0.475, 3.006, 18.611], [8.001, 0.454, 6.198], [0.483, 0.132, 6.4], [3.167, 1.306, 6.221], [6.786, 10.088, 5.46], [8.024, 4.979, 6.611], [3.872, 4.244, 11.519], [5.786, 1.44, 16.918], [8.107, 5.755, 14.325], [7.524, 7.674, 7.476], [7.779, 2.079, 6.019], [0.487, 0.898, 7.847], [6.972, 8.98, 9.835], [9.0, 6.079, 12.987], [7.997, 10.326, 7.727], [5.934, 3.531, 7.001], [3.774, 6.914, 6.431], [7.959, 2.947, 9.906], [1.445, 3.754, 13.297], [0.181, 0.188, 11.448], [7.532, 3.424, 6.943], [5.323, 4.819, 11.982], [3.947, 5.738, 9.182], [5.308, 9.598, 6.071], [4.627, 8.132, 5.719], [0.841, 7.464, 6.823], [4.285, 0.281, 5.653], [6.685, 1.979, 10.171], [4.611, 0.391, 10.557], [8.905, 9.486, 12.642], [0.238, 1.796, 11.059], [4.343, 5.45, 5.967], [10.295, 6.88, 9.503], [6.372, 5.454, 10.892], [7.574, 4.403, 10.568], [4.463, 7.485, 14.593], [2.98, 3.832, 12.784], [3.15, 5.397, 10.558], [5.586, 1.804, 12.588], [1.712, 0.873, 5.588], [10.471, 6.318, 12.376], [9.112, 5.23, 15.494], [3.943, 3.196, 22.533], [6.682, 8.419, 18.963], [2.972, 1.42, 17.198], [9.144, 8.442, 24.488], [1.702, 1.404, 19.192], [10.44, 3.191, 24.116], [2.529, 8.444, 23.015], [5.192, 3.192, 24.118], [6.664, 10.192, 22.726], [4.236, 10.257, 17.072], [8.11, 8.464, 20.845], [9.193, 6.691, 22.53], [9.233, 6.633, 20.405], [9.143, 1.444, 24.488], [10.44, 6.691, 24.116], [10.442, 10.191, 24.117], [7.777, 1.442, 23.012], [1.666, 4.814, 19.042], [5.948, 8.795, 16.849], [4.335, 3.263, 20.529], [2.968, 3.176, 19.078], [9.192, 10.191, 22.53], [3.894, 8.445, 24.491], [4.152, 6.71, 20.407], [8.073, 1.48, 20.716], [3.894, 4.948, 24.492], [2.528, 4.945, 23.016], [1.844, 8.604, 18.987], [5.33, 5.029, 20.521], [1.084, 4.942, 24.538], [3.894, 1.445, 24.49], [9.144, 4.943, 24.489], [1.415, 6.694, 22.727], [0.083, 1.43, 20.551], [9.194, 3.192, 22.529], [6.337, 8.441, 24.536], [4.248, 10.101, 15.074], [6.666, 3.191, 22.727], [0.075, 4.989, 20.346], [5.192, 10.191, 24.117], [4.127, 3.099, 17.044], [5.547, 10.22, 18.831], [6.336, 1.442, 24.539], [5.305, 6.922, 18.7], [1.415, 3.192, 22.729], [1.415, 10.194, 22.728], [7.778, 4.942, 23.012], [6.06, 9.151, 12.479], [2.527, 1.443, 23.016], [9.455, 3.204, 20.334], [0.089, 8.14, 20.055], [7.777, 8.442, 23.013], [4.378, 10.253, 20.57], [2.633, 6.638, 18.883], [2.809, 8.445, 20.819], [3.943, 10.193, 22.532], [5.191, 6.691, 24.116], [6.664, 6.691, 22.725], [3.944, 6.695, 22.532], [5.472, 3.172, 18.714], [2.592, 4.513, 17.012], [1.086, 8.442, 24.54], [8.079, 4.887, 20.838], [2.938, 8.651, 17.172], [9.539, 10.082, 20.272], [0.25, 5.495, 17.712], [7.396, 0.204, 14.838], [1.086, 1.441, 24.54], [8.248, 3.258, 18.635], [6.336, 4.941, 24.538], [5.407, 8.458, 20.643], [5.188, 5.036, 16.87], [6.927, 1.465, 18.768], [8.02, 6.841, 18.804], [2.809, 4.978, 20.889], [7.397, 7.138, 14.762], [5.416, 1.502, 20.64], [7.08, 4.504, 14.156], [4.467, 8.379, 10.521], [6.642, 5.093, 18.717], [10.367, 3.868, 16.478], [2.826, 1.421, 20.926], [0.952, 5.286, 13.101], [4.219, 2.928, 10.649], [6.462, 2.468, 14.362], [9.478, 0.659, 14.075], [1.24, 3.359, 14.826], [6.143, 8.877, 14.623], [4.643, 3.014, 15.11], [8.292, 2.129, 13.27], [8.172, 10.094, 18.772], [3.651, 6.434, 16.36], [2.059, 6.911, 15.346], [9.385, 2.136, 15.867], [0.559, 10.218, 18.78], [0.571, 10.125, 14.638], [3.075, 10.255, 19.054], [2.481, 8.889, 14.166]]}, "structure_after_r2SCAN": {"cell_angstrom": [10.5, 10.5, 30.0], "elements": "O Si O Si O O O O O O Si O Si O O O O Si O Si O O O Si O O Si O O O O Si Si Si O O Si O Si O O O O O O O Si Si Si O Si O Si Si O Si O O O O Si O Si Si O O O O O O Si O O Hf O O Hf Hf Hf Hf O Hf O O Hf O Hf Hf Hf Hf O Hf O O O Hf O O Hf Hf O O O O O O O O O O O Hf Hf O O O O O Hf O Hf Hf O Hf Hf O O O Hf O O O O O O O Hf O O O O O O O Pa O O O O O O Eu Pa O O O Pa Pa O Pa O O O Pa O O O O O Eu", "tags": "01110011101001001010010001100110000011100011000111010000011110111111101121121222211212222111122112211222212212121121222121121112222112111112121111111111111111111111111111", "positions_angstrom": [[3.092, 1.121, 7.826], [10.091, 9.129, 11.719], [5.54, 5.787, 9.58], [6.04, 8.379, 11.003], [2.183, 6.984, 6.035], [3.866, 6.94, 8.075], [1.388, 2.06, 9.918], [9.918, 8.382, 10.216], [2.964, 9.809, 12.157], [9.058, 6.115, 8.744], [3.523, 9.769, 10.663], [5.565, 9.463, 7.668], [1.804, 0.98, 8.792], [0.1, 5.965, 10.817], [3.583, 2.873, 6.012], [0.832, 9.074, 6.673], [9.302, 2.363, 10.569], [8.568, 6.41, 7.234], [2.278, 10.093, 9.612], [7.041, 9.083, 8.229], [3.903, 4.361, 8.309], [0.539, 7.954, 12.464], [1.005, 6.893, 8.346], [4.42, 4.039, 6.795], [9.868, 6.897, 6.344], [6.728, 6.943, 11.469], [5.354, 1.728, 10.839], [9.535, 0.22, 5.665], [8.294, 2.97, 8.295], [0.691, 2.586, 12.364], [1.34, 3.473, 18.381], [8.001, 0.454, 6.198], [0.483, 0.132, 6.4], [3.167, 1.306, 6.221], [6.786, 10.088, 5.46], [8.024, 4.979, 6.611], [3.902, 4.197, 11.482], [6.41, 2.057, 16.485], [8.242, 5.807, 14.447], [7.524, 7.674, 7.476], [7.779, 2.079, 6.019], [0.487, 0.898, 7.847], [7.002, 8.919, 9.81], [9.26, 6.059, 13.193], [7.997, 10.326, 7.727], [5.934, 3.531, 7.001], [3.774, 6.914, 6.431], [7.97, 2.965, 9.882], [1.507, 3.742, 13.222], [0.123, 0.218, 11.476], [7.532, 3.424, 6.943], [5.325, 4.793, 12.002], [3.947, 5.738, 9.182], [5.308, 9.598, 6.071], [4.627, 8.132, 5.719], [0.841, 7.464, 6.823], [4.285, 0.281, 5.653], [6.715, 1.963, 10.005], [4.66, 0.39, 10.334], [8.992, 9.491, 12.86], [0.228, 1.794, 11.01], [4.343, 5.45, 5.967], [10.286, 6.891, 9.524], [6.37, 5.456, 10.923], [7.564, 4.396, 10.591], [5.003, 8.054, 14.474], [3.035, 3.681, 12.731], [3.157, 5.366, 10.564], [5.785, 1.752, 12.396], [1.712, 0.873, 5.588], [10.638, 6.36, 12.407], [8.94, 5.316, 15.879], [4.928, 3.738, 22.183], [7.461, 8.987, 18.478], [3.694, 1.897, 17.019], [10.129, 8.984, 24.137], [2.629, 1.904, 18.94], [11.426, 3.733, 23.766], [3.514, 8.986, 22.665], [6.178, 3.734, 23.767], [7.649, 10.734, 22.375], [5.046, 10.812, 16.79], [9.094, 9.022, 20.576], [10.178, 7.233, 22.18], [10.067, 7.189, 20.072], [10.128, 1.986, 24.137], [11.425, 7.233, 23.765], [11.427, 10.732, 23.766], [8.763, 1.984, 22.662], [2.479, 5.322, 18.704], [6.685, 9.337, 16.555], [5.329, 3.848, 20.165], [3.862, 3.737, 18.785], [10.178, 10.732, 22.18], [4.88, 8.986, 24.141], [5.049, 7.229, 20.032], [9.066, 1.991, 20.297], [4.879, 5.49, 24.141], [3.513, 5.487, 22.666], [2.699, 9.133, 18.717], [6.276, 5.601, 20.053], [2.07, 5.484, 24.188], [4.879, 1.987, 24.14], [10.129, 5.485, 24.138], [2.4, 7.236, 22.376], [1.056, 1.966, 20.334], [10.179, 3.734, 22.179], [7.322, 8.983, 24.185], [5.076, 10.707, 14.806], [7.651, 3.733, 22.377], [0.991, 5.541, 20.048], [6.177, 10.733, 23.766], [4.803, 3.629, 16.78], [6.457, 10.883, 18.437], [7.321, 1.983, 24.188], [6.052, 7.476, 18.238], [2.4, 3.734, 22.378], [2.4, 10.736, 22.377], [8.764, 5.484, 22.662], [6.187, 9.336, 12.286], [3.512, 1.985, 22.666], [10.406, 3.75, 20.105], [0.96, 8.623, 19.652], [8.763, 8.984, 22.662], [5.366, 10.867, 20.232], [3.412, 7.153, 18.493], [3.707, 8.906, 20.498], [4.928, 10.735, 22.182], [6.176, 7.233, 23.766], [7.649, 7.233, 22.375], [4.929, 7.236, 22.181], [6.415, 3.673, 18.322], [3.276, 5.035, 16.724], [2.071, 8.984, 24.189], [9.047, 5.436, 20.57], [3.659, 9.261, 16.813], [10.398, 10.646, 19.964], [0.84, 5.788, 17.416], [7.901, 0.536, 14.762], [2.071, 1.983, 24.19], [9.19, 3.91, 18.408], [7.321, 5.482, 24.188], [6.312, 9.018, 20.189], [5.812, 5.452, 16.473], [7.904, 2.029, 18.293], [8.813, 7.467, 18.483], [3.761, 5.537, 20.525], [7.627, 7.253, 14.794], [6.425, 2.088, 20.263], [7.259, 4.6, 14.049], [4.456, 8.373, 10.527], [7.496, 5.686, 17.982], [10.637, 4.111, 16.554], [3.842, 1.955, 20.596], [1.171, 5.318, 13.076], [4.275, 2.916, 10.58], [6.617, 2.543, 14.142], [9.927, 1.064, 14.158], [1.119, 3.259, 14.71], [6.854, 9.188, 14.292], [4.878, 3.336, 14.826], [8.711, 2.454, 13.398], [9.014, 10.612, 18.448], [4.278, 6.965, 16.171], [2.624, 7.394, 15.201], [9.556, 2.307, 16.334], [1.451, 10.771, 18.538], [0.963, 10.497, 14.681], [3.994, 10.731, 18.792], [3.024, 9.448, 14.252]]}, "run_times": ["melt and quench of 2 cells with the learned potential PET-MAD, 64 runs (170 atoms): 2,748 to 5,863 s each on 4 vCPUs (AMD EPYC, Intel Xeon).", "r²SCAN relaxation in VASP, 128 runs (170 atoms): 1,240 to 6,112 s each on 16 vCPUs (AMD EPYC, Intel Xeon).", "HSE06 single point in VASP, 4 runs (170 atoms): 1,778 to 3,280 s each on 16 vCPUs (AMD EPYC)."]}